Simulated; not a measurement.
{"formula": "PtS2", "space_group": "Pnma", "property": "elastic stiffness", "method": {"name": "r²SCAN, from the stresses under strains of about 1% with the atoms relaxed, at 0 K", "program": "dft", "known_error": "In our tests of r²SCAN on semiconductors and insulators without moments, the bulk modulus was typically 6% from the measured one (167 crystals), and the shear modulus 4%, mostly too high (57)."}, "notes": ["The constants are the independent ones, in Voigt's notation, with x along a and y in the plane of a and b.", "The first three moduli are a polycrystal's, as Hill's means of Reuss's and Voigt's bounds, and they give the sound speeds and the Debye temperature. The hydrostatic bulk modulus is a single crystal's, in the limit of zero pressure. The minimum conductivity is Cahill's estimate of what vibrations alone would carry in the same solid fully disordered, at high temperature, and isn't the crystal's.", "An elastically stable crystal can still have unstable vibrations.", "The values leave out spin–orbit coupling."], "values": {"bulk_modulus_GPa": 87.7, "shear_modulus_GPa": 44.5, "young_modulus_GPa": 114, "poisson_ratio": 0.28, "elastically_stable": true, "elastic_constants_GPa": {"C11": 153, "C12": 68.4, "C13": 67.8, "C22": 199, "C23": 51.5, "C33": 98.8, "C44": 41.8, "C55": 65.0, "C66": 40.4}, "density_g_per_cm3": 7.69, "hydrostatic_bulk_modulus_GPa": 83.7, "bulk_modulus_bounds_GPa": [83.7, 91.8], "shear_modulus_bounds_GPa": [42.1, 47.0], "universal_anisotropy_index": 0.67, "bulk_over_shear_modulus": 1.97, "young_moduli_along_x_y_z_GPa": [99.6, 162, 66.0], "linear_compressibilities_along_x_y_z_per_TPa": [2.23, 2.35, 7.37], "longitudinal_sound_speed_km_per_s": 4.37, "transverse_sound_speed_km_per_s": 2.41, "mean_sound_speed_km_per_s": 2.68, "debye_temperature_K": 301, "minimum_lattice_thermal_conductivity_W_per_m_K": 0.73}, "measured": ["Measured on PtS2 (hexagonal, P-3m1): density 7.66 g/cm³ (powder).", "Measured on PtS2 (CdI2 type, P-3m1): density 7.7 g/cm³ (single crystal, slightly Pt-deficient, hydrostatic weighing)."], "structure": {"cell": {"a": 10.856, "b": 3.563, "c": 5.787}, "sites": [["Pt", "4c", 0.1366, 0.25, 0.0775], ["S", "4c", 0.235, 0.25, 0.4511], ["S", "4c", 0.4889, 0.25, 0.7278]], "relaxed_in": "r²SCAN", "starting_structure": "a calculated one from the Open Quantum Materials Database"}, "ground_state": {"method": "r²SCAN", "program": "dft", "energy_above_hull_meV_per_atom": 86, "magnetic_order": "none"}, "notes_on_the_results": {"notes": ["The remaining notes are on the crystal's structure and ground state.", "The crystal lies 86 meV per atom above another structure of this formula, a measured one (COD 1541044) in space group P-3m1.", "At its size, the gap in r²SCAN is typically 20 to 40% too narrow, by our tests, and can be under half the real one."]}, "run_times": {"this_property": ["r²SCAN relaxation in a fixed cell for the elastic constants, 7 runs (12 atoms, 240 k-points): from 9 s (1 step) to 31 s (5 steps) on 16 vCPUs, summing to 2.5 min."]}}